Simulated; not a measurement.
{"material": "amorphous La₄₃Al₂₂Hf₁₈Zr₁₇ oxynitride with 46% N", "nominal_atomic_percent": {"Al": 9.31, "Hf": 7.62, "La": 18.21, "N": 26.52, "O": 31.14, "Zr": 7.2}, "how_its_cells_were_made": "The learned potential PET-MAD-S 1.6 cooled 6 melts of about 99 atoms (starting temperature 3800 to 4400 K) at 83 to 98 K/ps, with its pressure corrected to DFT's, to 45% of their starting temperature, and then to 300 K in a few ps. VASP, in r²SCAN+rVV10 without spin, then relaxed each glass's atoms and volume at 0 K. Springs kept the hot anions from pairing. So fast a quench leaves more disorder than a real glass has, and the composition may really crystallise or unmix.", "cell": "Number 4 of 6. One cell's values scatter about the glass's.", "atoms_in_the_cell": {"Al": 9, "Hf": 8, "La": 18, "N": 27, "O": 32, "Zr": 8}, "structure": {"method": "A learned potential's quench, last relaxed in r²SCAN+rVV10 by our DFT code.", "cubic_cell_side_angstrom": 11.491, "positions_angstrom": {"Al": [[7.93, 8.26, 3.02], [11.08, 5.5, 9.27], [9.04, 0.27, 6.88], [3.67, 2.72, 0.3], [5.8, 3.57, 10.65], [4.65, 4.16, 5.04], [4.19, 6.87, 3.95], [4.16, 9.22, 9.06], [3.9, 9.83, 6.35]], "Hf": [[5.77, 0.6, 6.33], [4.75, 9.59, 3.74], [9.44, 8.74, 7.93], [8.54, 5.51, 7.23], [7.87, 2.64, 4.84], [0.87, 10.72, 7.65], [8.27, 1.57, 1.36], [8.24, 10.75, 4.38]], "La": [[1.08, 8.5, 10.12], [10.9, 2.94, 6.61], [1.44, 7.8, 2.66], [2.49, 4.12, 8.82], [10.1, 5.97, 4.23], [10.31, 9.9, 1.59], [5.78, 9.61, 0.59], [6.93, 4.95, 1.95], [3.91, 6.42, 0.32], [5.15, 1.57, 2.85], [3.09, 0.81, 9.49], [1.87, 6.76, 6.33], [6.53, 8.08, 6.28], [6.7, 0.78, 9.86], [2.1, 11.08, 1.79], [8.56, 7.59, 10.99], [2.63, 1.57, 5.76], [0.51, 2.64, 0.71]], "N": [[8.97, 4.21, 5.62], [6.17, 7.03, 11.14], [5.92, 2.84, 5.61], [2.88, 10.01, 7.89], [7.5, 2.84, 2.88], [9.78, 4.48, 8.48], [11.46, 8.92, 7.45], [2.21, 2.8, 10.73], [4.9, 1.95, 10.66], [0.46, 10.07, 3.4], [0.78, 2.3, 4.37], [7.98, 7.27, 8.6], [4.1, 11.23, 5.07], [8.82, 9.98, 6.34], [4.82, 4.78, 9.53], [4.16, 7.98, 2.42], [9.44, 9.79, 9.78], [3.77, 4.36, 6.7], [0.6, 11.28, 5.74], [6.73, 9.26, 4.02], [6.94, 0.31, 0.78], [0.32, 4.72, 2.34], [4.09, 8.25, 5.3], [9.42, 1.17, 5.29], [0.39, 7.53, 4.75], [0.82, 11.13, 9.85], [9.58, 1.81, 11.1]], "O": [[3.04, 1.8, 1.67], [0.08, 0.69, 1.82], [4.5, 10.86, 2.17], [5.33, 5.53, 4.12], [7.31, 3.29, 0.2], [5.62, 10.13, 6.95], [9.28, 7.11, 6.26], [3.53, 3.22, 4.03], [1.53, 6.61, 0.35], [8.02, 6.56, 3.21], [6.52, 5.45, 7.22], [1.07, 5.93, 8.47], [7.12, 3.33, 9.23], [9.16, 0.2, 2.78], [1.01, 9.39, 0.74], [1.66, 2.02, 7.8], [7.94, 8.9, 1.39], [7.48, 0.84, 7.44], [0.58, 4.8, 5.54], [11.2, 4.35, 10.67], [4.77, 4.08, 0.84], [9.37, 9.06, 3.75], [3.42, 8.34, 10.41], [9.02, 5.28, 0.32], [6.77, 0.59, 4.52], [10.36, 0.67, 7.98], [4.69, 1.56, 7.74], [10.57, 7.44, 1.76], [10.73, 6.95, 10.21], [2.65, 6.02, 4.04], [4.96, 7.89, 8.2], [5.07, 10.48, 9.94]], "Zr": [[6.01, 6.51, 9.17], [11.17, 0.68, 4.01], [5.48, 3.66, 7.6], [10.38, 0.12, 9.9], [11.06, 9.27, 5.16], [8.97, 3.7, 10.4], [1.57, 4.17, 3.89], [11.16, 5.84, 0.72]]}}, "density": {"method": "The volume that VASP's r²SCAN+rVV10 gave after the learned potential's quench.", "known_error": "It was 4% from the measured density (root mean square) in 45 oxide glasses and dense films.", "g_per_cm3": 6.34}, "thermal_conductivity": {"method": "Calculated by the harmonic theory of Allen and Feldman, in r²SCAN+rVV10 without spin, by our plane-wave PAW DFT code. That relaxed the cell's atoms again at its volume, to 0.003 eV/Å, and found its force constants by perturbation theory, at 500 eV and Γ. They were interpolated to 4×4×4 wavevectors, with the long-ranged forces of the Born charges. A mode's diffusivity sums its couplings to the others by the heat flux, and we gave that sum's delta function a Gaussian's standard deviation of 1 meV, which is four spacings of the lower half of the modes. The modes have Bose–Einstein statistics, and the structure is frozen at every temperature. Anharmonicity, the long free paths of sound waves, any electrons' heat and a film's interfaces are left out.", "known_error": "It usually reads low, and it failed its check on films. For about 55 bulk oxide glasses at room temperature, it gave a median 0.8 of the measured value, and 0.65 to 1.1 for eight in ten. About a quarter of those were measured as diffusivities, which we multiplied by our own heat capacities. For 19 oxide and nitride films the median was 0.8 too, but that range was 0.5 to 1.6, and it predicted the changes between one laboratory's films no better than assuming none. In–Zn and In–Ga–Zn oxides read 0.45 to 0.75, and no oxide of Hf or Zr could be checked. Other temperatures are nearly unchecked, and the cold values can be much lower still, as Si₃N₄'s was at 100 K.", "at_300_k_w_per_m_k": 0.712, "along_x_y_and_z_at_300_k_w_per_m_k": [0.67, 0.716, 0.749], "by_temperature_w_per_m_k": {"100 K": 0.367, "150 K": 0.499, "200 K": 0.594, "250 K": 0.663, "300 K": 0.712, "400 K": 0.772, "500 K": 0.806, "600 K": 0.826}}, "dielectric_response": {"method": "Perturbation theory in r²SCAN+rVV10 by our DFT code, on a shifted 2×2×2 mesh, with the ions' part from the harmonic modes at Γ. One soft mode can dominate that part in a cell.", "known_error": "These weren't themselves checked against measurements. In 356 oxide cells both constants were a median 2% above those of a method in VASP, whose static constant erred by about 25% against measured oxides. That one was 1.6 to 1.8 times too high for five of nine films with much La or Zr, and only 0.4 to 0.6 of the four highest measured constants, those of Nb₂O₅, SrTa₂O₆, LaLuO₃ and a bismuth borate.", "electronic_dielectric_constant": 5.42, "static_dielectric_constant": 25.4, "mean_born_charges_e": {"Al": 2.62, "Hf": 4.31, "La": 4.13, "N": -3.16, "O": -2.6, "Zr": 4.48}}, "run_times": ["r²SCAN+rVV10 relaxation, perturbation theory with a field and Allen–Feldman sums in our DFT code (102 atoms): 730 s on 16 vCPUs (AMD EPYC)."]}